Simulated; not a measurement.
{"reaction": "MoCl3(NH2)2 → MoCl3(NH2) + NH2", "what": "Loss of NH2 from diamidotrichloromolybdenum as a radical, in the gas", "ligands": {"NH2": "amido"}, "about": "Each species is calculated as one uncharged molecule in vacuum, in its lowest form found, whatever its form in a real solid, liquid or vapour. Molecules are chosen to fill series, and some have never been made.", "series": ["Loss of X from MoCl3X2 as a radical, in the gas", "Loss of NH2 from Mo(NH2)ₙCl₅₋ₙ as a radical, in the gas"], "method": {"program": "The DFT code, in Gaussian basis sets, with all electrons and scalar relativity (X2C).", "structures": "Shapes, conformers and spins were searched with the learned potential OrbMol-v2. The lowest few of each spin were then relaxed in PBE0-D3(BJ), which also gave the harmonic vibrations. That used x2c-TZVPPall on C and H, and the energies' basis on other atoms.", "energies": "Single points on those structures, each with a search for lower electronic states, in x2c-TZVPPall (quadruple zeta from K on) with added diffuse functions, and with no counterpoise correction. Open shells are unrestricted, and so is a singlet where that lowers it. Each species has the spin that is lowest in ωB97M-V, which is the main method. ωB97M(2) is a double hybrid. Its second-order term can fail badly for a partly filled d shell, above all in the first row.", "CCSD(T)": "On restricted Hartree–Fock orbitals, in x2c-TZVPPall, plus MP2's change on going to x2c-QZVPPall with added diffuse functions. Hf to Hg instead have cc-pwCVTZ-PP and cc-pwCVQZ-PP, with core potentials. The valence is correlated, with any shells just under it, and the rest is frozen. It isn't extrapolated to a complete basis.", "thermal_terms": "An ideal gas at 1 bar, of rigid rotors with PBE0-D3(BJ)'s unscaled harmonic vibrations. The entropy of modes under about 100 cm⁻¹ is damped by Grimme's formula. Only one conformer counts, so entropies and free energies of floppy molecules are rough. All the methods share these terms, and the spin–orbit shift.", "charges_and_bond_orders": "Intrinsic charges and spin populations come from the DFT code's own form of intrinsic atomic orbitals, and bond orders are Wiberg–Mayer indices in similar orbitals.", "spin_orbit_coupling": "Its shift is that of self-consistent two-component PBE0, in a triple-zeta basis with spin–orbit core potentials on heavy atoms. A light degenerate radical has its first-order lowering instead, and a free F, Cl or Br atom has its hydride's shift plus that lowering (an atom's from the DFT code's built-in PBE atom)."}, "check_against_measurements": "This reaction counts as unchecked, as the check had too few cases like it. On 30 measured transition metals' bond enthalpies (nearly all to F, Cl or methyl, and none of them to Zr or Hf), ωB97M-V is off by a mean of 18 kJ/mol (4.8%), and passes the marks that were set beforehand.", "check_of_the_search": "Of 139 random reactions that were searched again, with 2.5 times the effort and other random starts, 0 of 263 species and 2 of 32 saddles came out over 4 kJ/mol lower. The largest fall in a barrier was 41 kJ/mol (13%). The reaction enthalpies moved by a mean of 0.1 kJ/mol (0.04%). That leaves out 1 whose repeat hadn't ended.", "products_less_reactants": {"enthalpy_at_298_K_kJ_per_mol": {"ωB97M-V": 231.6, "PBE0-D3(BJ)": 236.1, "r²SCAN-D4": 246.3, "ωB97M(2)": 254.0, "CCSD(T)": 247.8}, "agreement": "The 5 values agree on its sign. They span 22 kJ/mol, or 10% of ωB97M-V's.", "its_parts_kJ_per_mol": {"ωB97M-V electronic energy": 247.6, "spin–orbit shift": 0.0, "PBE0-D3(BJ) zero-point energy": -23.0, "heating to 298 K": 7.0}, "PBE0-D3(BJ)_entropy_at_298_K_J_per_mol_K": 189, "ωB97M-V_Gibbs_energy_at_1_bar_kJ_per_mol": {"298 K": 175, "500 K": 138, "700 K": 102}, "D3(BJ)_dispersion's_part_of_PBE0's_value_kJ_per_mol": 10.3}, "the_broken_bond_in_PBE0-D3(BJ)": {"ligand": "NH2", "distances_Å": {"Mo–N": 1.911}, "bond_order": 1.08, "relaxed_force_constant_N_per_m": 377, "ligand's_intrinsic_charge_e": -0.18, "ligand's_Bader_charge_e": -0.35, "electronic_energy_to_part_the_unrelaxed_fragments_kJ_per_mol": 344, "their_relaxation_afterwards_kJ_per_mol": {"the rest": -85, "the ligand": -7}}, "ceilings_on_the_rate": {"method": "A rough ceiling, as no path was searched: the equilibrium constant, times the rate at which the two products would rejoin if every collision of hard spheres 5 Å across did so, and at most kT/h. A barrier to rejoining, a change of spin or the need to line up makes the real rate lower, perhaps by powers of ten. It's the forward rate alone, in the high-pressure limit, so a small molecule at a reactor's pressure can be far slower, and a surface far faster. The rates aren't checked against measurements, and an error of 10 kJ/mol changes one 8-fold at 300 °C. The methods share their entropies, whose error can be tenfold too, and isn't in the spread.", "200 °C": {"log10_of_the_rate_per_s": {"ωB97M-V": -5.8, "PBE0-D3(BJ)": -6.3, "r²SCAN-D4": -7.4, "ωB97M(2)": -8.3, "CCSD(T)": -7.6}, "spread_across_methods_in_powers_of_ten": 2.5, "in_ωB97M-V": {"set_by": "the products' parting", "ΔH_kJ_per_mol": 231, "log10_of_the_prefactor_of_exp(−ΔH/RT)_per_s": 19.8}}, "300 °C": {"log10_of_the_rate_per_s": {"ωB97M-V": -1.4, "PBE0-D3(BJ)": -1.8, "r²SCAN-D4": -2.8, "ωB97M(2)": -3.4, "CCSD(T)": -2.9}, "spread_across_methods_in_powers_of_ten": 2.0, "in_ωB97M-V": {"set_by": "the products' parting", "ΔH_kJ_per_mol": 231, "log10_of_the_prefactor_of_exp(−ΔH/RT)_per_s": 19.6}}, "400 °C": {"log10_of_the_rate_per_s": {"ωB97M-V": 1.7, "PBE0-D3(BJ)": 1.3, "r²SCAN-D4": 0.5, "ωB97M(2)": -0.1, "CCSD(T)": 0.4}, "spread_across_methods_in_powers_of_ten": 1.7, "in_ωB97M-V": {"set_by": "the products' parting", "ΔH_kJ_per_mol": 230, "log10_of_the_prefactor_of_exp(−ΔH/RT)_per_s": 19.5}}}, "species": [{"species": "MoCl3(NH2)2", "name": "diamidotrichloromolybdenum", "formula": "H4Cl3MoN2", "spin": "doublet", "⟨S²⟩_in_ωB97M-V": 0.756, "starts_relaxed": {"by the learned potential": 32, "by DFT, until clearly higher": 3}, "in_PBE0-D3(BJ)": {"bonds_to_the_centre": [{"ligand": "Cl", "count": 2, "distances_Å": {"Mo–Cl": 2.305}, "bond_order": 0.83, "relaxed_force_constant_N_per_m": 193, "ligand's_intrinsic_charge_e": -0.36}, {"ligand": "Cl", "count": 1, "distances_Å": {"Mo–Cl": 2.241}, "bond_order": 0.94, "relaxed_force_constant_N_per_m": 256, "ligand's_intrinsic_charge_e": -0.29}, {"ligand": "NH2", "count": 2, "distances_Å": {"Mo–N": 1.911}, "bond_order": 1.08, "relaxed_force_constant_N_per_m": 377, "ligand's_intrinsic_charge_e": -0.18}], "angles_degrees": {"Cl–Mo–Cl": [99, 161], "Cl–Mo–N": [85, 86, 119], "N–Mo–N": [122]}, "centre's_charge_e": {"intrinsic": 1.38, "Bader": 2.22}, "centre's_intrinsic_spin_population": 0.97, "dipole_moment_D": 1.97, "highest_filled_level_eV": -7.28, "orbital_gap_eV": 2.99, "zero_point_energy_kJ_per_mol": 149.4, "entropy_at_298_K_J_per_mol_K": 400, "strongest_harmonic_infrared_bands_[cm⁻¹,km/mol]": [[372, 166], [489, 170], [582, 150], [1526, 114], [3558, 103]], "atoms_Å": "Mo 0.000 0.000 0.000; Cl 1.135 1.099 -1.678; Cl 1.563 -1.500 0.574; Cl -1.658 -0.599 1.485; N -1.262 -0.457 -1.360; H -1.151 -0.164 -2.319; H -2.188 -0.795 -1.144; N -0.022 1.692 0.888; H 0.392 2.518 0.483; H -0.645 1.887 1.658"}}, {"species": "MoCl3(NH2)", "name": "amidotrichloromolybdenum", "formula": "H2Cl3MoN", "spin": "triplet", "⟨S²⟩_in_ωB97M-V": 2.01, "spins_tried": ["singlet", "triplet"], "electronic_energies_of_other_low_spins_over_this_one_kJ_per_mol": {"broken-symmetry singlet (a mixture of spins, with ⟨S²⟩ = 0.89 in ωB97M-V)": {"ωB97M-V": 25.5, "PBE0-D3(BJ)": 28.1, "r²SCAN-D4": 32.0, "ωB97M(2)": 24.1}}, "starts_relaxed": {"by the learned potential": 50, "by DFT, until clearly higher": 10}, "in_PBE0-D3(BJ)": {"bonds_to_the_centre": [{"ligand": "Cl", "count": 3, "distances_Å": {"Mo–Cl": 2.254}, "bond_order": 0.91, "relaxed_force_constant_N_per_m": 254, "ligand's_intrinsic_charge_e": -0.36}, {"ligand": "NH2", "count": 1, "distances_Å": {"Mo–N": 1.888}, "bond_order": 1.19, "relaxed_force_constant_N_per_m": 416, "ligand's_intrinsic_charge_e": -0.17}], "angles_degrees": {"Cl–Mo–Cl": [106, 118], "Cl–Mo–N": [96, 114]}, "centre's_charge_e": {"intrinsic": 1.21, "Bader": 1.92}, "centre's_intrinsic_spin_population": 1.78, "dipole_moment_D": 3.46, "highest_filled_level_eV": -6.58, "orbital_gap_eV": 3.57, "zero_point_energy_kJ_per_mol": 76.1, "entropy_at_298_K_J_per_mol_K": 394, "strongest_harmonic_infrared_bands_[cm⁻¹,km/mol]": [[412, 67], [462, 229], [727, 93], [1536, 37], [3538, 88]], "atoms_Å": "Mo 0.000 0.000 0.000; Cl -0.390 -1.955 -1.052; Cl -2.028 0.947 0.295; Cl 1.239 1.548 -1.072; N 0.413 -0.182 1.833; H -0.228 0.120 2.555; H 1.265 -0.576 2.210"}}, {"species": "NH2", "name": "aminyl radical", "formula": "H2N", "smiles": "[NH2]", "spin": "doublet", "⟨S²⟩_in_ωB97M-V": 0.753}], "run_times": ["search over shapes, conformers and spins, with the learned potential OrbMol-v2, 3 runs (3 to 10 atoms): 13 to 84 s each on 4 vCPUs (AMD EPYC).", "PBE0-D3(BJ) relaxations and vibrations, in the DFT code, 3 runs (3 to 10 atoms): 11 to 2,358 s each on 4 vCPUs (AMD EPYC).", "single points in four functionals, with PBE0's charges and bond orders, in the DFT code, 4 runs (3 to 10 atoms): 13 to 163 s each on 4 vCPUs (AMD EPYC).", "PBE0 single points without and with spin–orbit coupling, in the DFT code, 3 runs (3 to 10 atoms): 6 to 82 s each on 4 vCPUs (AMD EPYC).", "CCSD(T) in a triple-zeta basis, and MP2 in a quadruple-zeta one, in the DFT code, 2 runs (7 to 10 atoms): 217 to 817 s each on 16 vCPUs (AMD EPYC).", "CCSD(T) in a triple-zeta basis, and MP2 in a quadruple-zeta one, in the DFT code (3 atoms): 6 s on 4 vCPUs (AMD EPYC).", "PBE0-D3(BJ) single points of the two unrelaxed fragments, in the DFT code (7 atoms): 14 s on 4 vCPUs (AMD EPYC)."]}